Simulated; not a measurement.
{"formula": "Sc5GaSn3", "space_group": "P6_3/mcm", "property": "a calculation that gave no result", "of": {"calculation": "the spins' linear response", "settings": {"transition": "Néel", "functional": "r2SCAN"}}, "method": {"name": "the spins' linear response, for the crystal as relaxed in r²SCAN", "program": "dft"}, "caution": "The crystal's structure or ground state is in some doubt; see the notes after the results.", "structure": {"cell": {"a": 8.661, "c": 6.098}, "sites": [["Sc", "4d", "1/3", "2/3", 0], ["Sc", "6g", 0.2617, 0, 0.25], ["Ga", "2b", 0, 0, 0], ["Sn", "6g", 0.6126, 0, 0.25]], "relaxed_in": "r²SCAN", "starting_structure": "a calculated one from the Open Quantum Materials Database"}, "ground_state": {"method": "r²SCAN", "program": "dft", "energy_above_hull_meV_per_atom": 0, "magnetic_order": "antiferromagnetic", "kind_of_order_is_decided_in_this_method": false}, "notes_on_the_results": {"notes": ["The calculation in r²SCAN gave no ordering temperature. In this calculation the moments die, so there is nothing to couple.", "The remaining notes are on the crystal's structure and ground state.", "The magnetic order is undecided, since the lowest states are too close to rank with confidence. DFT often gives a metal weak moments that the real one lacks, so this one's may not be real."]}, "run_times": {"this_calculation": ["r²SCAN single point (18 atoms, 80 k-points, spin-polarised, light settings): 42 s on 4 vCPUs (AMD EPYC)."]}}